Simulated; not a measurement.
{"fragment": "Al(CH3)2Cp", "formula": "AlC7H11", "abbreviations": {"Cp": "cyclopentadienyl, C5H5"}, "face": "NiAl(110)", "about": "Part of a network of reactions for the thermal atomic layer deposition of NiAl on itself. The slab was cut from the crystal at rev-vdW-DF2's lattice (a = 2.881 Å), and is 6.2 Å thick, with its lowest 50% of atoms held and Al and Ni outermost. In rev-vdW-DF2 it had the lowest surface energy of 8 endings of 5 low-index faces that aren't polar, each in its smallest cell, at chemical potentials midway between those of the film's equilibria with its two neighbouring solids. In rev-vdW-DF2's tests of this slab with Cl, CO and an adatom, a finer k-mesh than the energies' moved an energy of adsorption by up to 0.02 eV (1.2%), a wider cell (where the site was the same) by 0.01 eV (1.1%), and more held layers by 0.04 eV (2.9%), where the percentages are of those energies' mean size.", "method": "Plane-wave PAW DFT. rev-vdW-DF2 made the structures and vibrations, from starts that learned potentials proposed, and r²SCAN+rVV10, optB88-vdW and RPBE are single points on those structures. optB88-vdW is close kin to rev-vdW-DF2, so their agreement shows little, and RPBE has no dispersion, so it binds large fragments too weakly. A star marks what is adsorbed. Each fragment is alone in its cell on a clean face, where a film that grows is crowded and rough. Energies are electronic, with no zero-point energy unless they say so. The slab is Al32Ni32, with its lowest 32 atoms held, in a cell of 0.94 nm² by 22.5 Å, with a dipole correction. Its k-mesh is 2×2 shifted for structures and 3×3 for energies, which are extrapolated from a Gaussian smearing of 0.2 eV. Each energy had a search for lower electronic states. rev-vdW-DF2's also tested for a magnet, and the other methods have spin only where it found one. Free molecules and solids were relaxed in rev-vdW-DF2 too, in cells and meshes of their own, and each method has one cutoff for them and the slab. Atoms count as bonded within 1.22 times the sum of their covalent radii plus 0.1 Å, and hollows of different stacking aren't told apart. Wavenumbers are with the slab held still, so by the reduced mass the stretch of a bond to one of its atoms is too low, by up to about half where that atom is much the lighter.", "search": "The learned potential PET-MAD relaxed 64 starts, which were made by docking it at random sites. It then tried 32 changes to the lowest. Another learned potential relaxed 96 more starts. DFT relaxed 4 of the proposed structures.", "known_errors": ["Against 9 binding energies of H, O and small molecules on Ru, Rh and Ir, derived from measurements, the mean absolute error was 0.33 eV (29% of the mean size) in rev-vdW-DF2, 0.49 (43%) in r²SCAN+rVV10, 0.33 (29%) in optB88-vdW and 0.29 (25%) in RPBE. In rev-vdW-DF2, all of them were too strong. RPBE's error is mostly that of NH₃ and two alkanes, which it binds too weakly or not at all. In rev-vdW-DF2, 7 differences between them of over 0.2 eV (0.61 on average) were 25% off, and 100% had the right sign. So rev-vdW-DF2 missed our pass mark (0.2 eV and 25%, with differences under 50% off and 85% right in sign). Trends between faces are barely tested. No measured case had a halogen, a precursor or a large ligand, or was on Mo or a compound.", "In all 26 whole reactions that were checked against tabulated enthalpies (of metal halides, carbonyls and RuO₄), all four methods put the way from the gaseous precursor to the film too far uphill, by a mean 1.6 to 1.9 eV a molecule (47% to 57% of the mean size). Their spread doesn't show this error, and how it's shared among the steps is unknown.", "A random 75 early fragments were searched again, about three times as hard and from another seed. In rev-vdW-DF2 that found a state over 0.1 eV lower (3% of a mean formation energy) in 6 of them, by at most 0.8 eV. The larger ones among them had had about 50 to 65 starts on PET-MAD, where later ones have 112."], "first_starts_that_became_something_else_on_PET-MAD": {"Al(CH3)(Cp)* + CH3*": 3, "Al(CH3)2* + (Cp)*": 1}, "formation_energy_eV": {"reaction": "Al(solid) + 7 CH4(g) → Al(CH3)2(Cp)* + 8.5 H2(g)", "rev-vdW-DF2": 5.78, "r²SCAN+rVV10": 6.25, "optB88-vdW": 5.73, "RPBE": 8.29, "range": "2.56 eV, 39% of their mean size (0.52 eV without RPBE)", "signs": "agree"}, "in_rev-vdW-DF2": {"bonded": "Al to 2 Al and 2 Ni; C to 1 Ni (×2); C to 1 Al; C to 1 Al and 1 Ni (×2)", "bonds_to_the_slab_Å": {"Al1–Ni(s)": [2.62, 2.65], "Al1–Al(s)": [2.72, 3.11], "C10–Ni(s)": [2.1], "C12–Al(s)": [2.18], "C14–Ni(s)": [2.09], "C16–Ni(s)": [2.16], "C16–Al(s)": [2.46], "C18–Ni(s)": [2.16], "C18–Al(s)": [2.46]}, "own_bonds_Å": {"Al1–C2": 2.0, "Al1–C6": 2.0, "Al1–C12": 2.35, "C10–C12": 1.5, "C12–C14": 1.5, "C14–C16": 1.44, "C10–C18": 1.44, "C16–C18": 1.49}, "bader_charge_e": -0.72, "bader_charges_e": {"Al1": 1.96, "C2": -0.68, "C6": -0.67, "C10": -0.15, "C12": -0.64, "C14": -0.15, "C16": -0.26, "C18": -0.26}, "work_function_eV": {"clean": 4.89, "with_it": 4.29}, "d_band_centre_of_the_bonded_atoms_when_clean_eV": -1.53, "largest_move_of_a_slab_atom_Å": 0.22, "wavenumbers_cm-1": "36 95 99 112 129 130 137 154 163 172 212 221 232 302 330 530 544 545 571 607 623 646 714 734 745 775 787 827 896 907 925 935 992 1021 1033 1154 1158 1161 1219 1263 1315 1328 1383 1390 1396 1407 2884 2899 2900 2967 2970 3004 3006 3054 3062 3080 3082", "poses_and_their_eV_above_it_on_the_structures_mesh": [["Al to 2 Al and 2 Ni; C to 1 Ni (×2); C to 1 Al; C to 1 Al and 1 Ni (×2)", 0.0], ["Al to 2 Al and 2 Ni; C to 1 Ni; C to 1 Al", 0.23], ["Al to 2 Al and 1 Ni; C to 1 Al", 0.3], ["Al to 2 Al and 2 Ni; C to 1 Ni", 0.41]], "structure_Å": "Al1 0.00 0.00 2.05; C2 0.63 1.55 3.15; H3 1.51 2.08 2.76; H4 -0.19 2.29 3.21; H5 0.84 1.21 4.18; C6 -1.22 -1.14 3.15; H7 -1.40 -2.16 2.76; H8 -2.21 -0.65 3.22; H9 -0.82 -1.22 4.18; C10 1.97 -2.82 1.97; H11 1.21 -3.45 2.43; C12 1.93 -1.34 2.14; H13 1.53 -1.05 3.14; C14 3.34 -0.89 1.97; H15 3.68 0.05 2.43; C16 4.20 -2.03 1.88; H17 5.20 -2.05 2.32; C18 3.34 -3.25 1.88; H19 3.69 -4.19 2.32; Al(s) -1.89 1.36 -0.01; Al(s) 1.49 -1.02 0.02; Ni(s) 0.59 1.28 -0.18; Ni(s) -0.99 -0.95 -0.18; Ni(s) 2.30 -3.48 0.01; Ni(s) 4.07 -0.97 0.01; Al(s) 4.84 -3.40 -0.07"}, "notes_on_the_results": {"doubts": ["It has a ring that lies on the slab, and holds its Al by only one carbon, so it's well on the way to splitting."]}, "run_times": ["a search for a fragment's poses with the learned potential PET-MAD (83 atoms): 296 s on 16 vCPUs (AMD EPYC).", "relaxations with a learned potential, and not DFT (83 atoms): 9 s on one shared H100.", "rev-vdW-DF2 relaxation of a slab, 5 runs (64 to 83 atoms): 23 to 376 s each on 16 vCPUs (AMD EPYC).", "rev-vdW-DF2 single point on a slab, with a search for lower electronic states, 3 runs (64 to 83 atoms): 11 to 273 s each on 16 vCPUs (AMD EPYC).", "r²SCAN+rVV10 single point on a slab, with a search for lower electronic states, 2 runs (64 to 83 atoms): 71 to 132 s each on 16 vCPUs (AMD EPYC).", "optB88-vdW single point on a slab, with a search for lower electronic states, 2 runs (64 to 83 atoms): 18 to 44 s each on 16 vCPUs (AMD EPYC).", "RPBE single point on a slab, with a search for lower electronic states, 2 runs (64 to 83 atoms): 17 to 28 s each on 16 vCPUs (AMD EPYC).", "rev-vdW-DF2 force constants of an adsorbate by finite differences in the DFT code, 4 runs (83 atoms): 286 to 440 s each on 16 vCPUs (AMD EPYC)."]}